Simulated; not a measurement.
{"formula": "Nb2FeAu", "space_group": "P4/mmm", "property": "orbital make-up of the electronic states", "method": {"name": "r²SCAN, with Löwdin's projections of the states", "program": "our DFT code", "known_error": "In our tests on 61 crystals, our DFT code and VASP agreed within 0.05 eV on a centre and 1 point on a share nine times in ten, but another choice of orbitals often changes a share by 10 to 60% of itself, and typically moves a centre by 0.1 eV, or by 0.3 for an early metal's d and 0.7 for a metal's p."}, "notes": ["Our DFT code projects the states on free atoms' orbitals, made orthogonal by Löwdin's method, and our own script averages over energy, so counts and shares are approximate.", "A shell's centre is the mean energy of the middle 80% of its filled states, over all its element's atoms, and its marks are the means around their 10% and 90% points. Its count includes its share of the bonds, so a formally empty shell has one too.", "Energies are from the Fermi level, and states are counted down to −12 eV, or −17 for Nb 4d. A shell may have gaps between its marks, so its centre is a mean and needn't be a level. Weight in a distant band can pull a mark far out, and the centre too.", "Densities of states are of both spins, and are converged to about 5%, except beside narrow peaks and in dips. Those at the Fermi level are averaged over about 0.1 eV, so beside a steep edge they take in its tail.", "The rest of the states lies in shells that aren't named, such as most elements' outer s, or in no orbital, as between the atoms. Most metals' empty p shells aren't projected on, so their neighbours' counts and shares take in part of that weight.", "These states are calculated without spin–orbit coupling, which would split Au 5d.", "The remaining notes are on the crystal's structure and ground state.", "r²SCAN puts the magnetic metals Cr, Fe and Co too low in energy beside many of their compounds, so one that has been made can seem unstable, most of all where that element is among its competing phases.", "r²SCAN can give a metal moments that are too large, or that the real one lacks, and can choose the wrong order."], "caution": "The crystal's structure or ground state is in some doubt; see the notes after the results.", "values": {"filled_shells": {"Nb 4d": {"electrons_per_atom": 4.4, "centre_eV": -2.22, "lower_mark_eV": -5.2, "upper_mark_eV": -0.4}, "Fe 3d": {"electrons_per_atom": 6.7, "centre_eV": -2.23, "lower_mark_eV": -3.7, "upper_mark_eV": -0.6}, "Au 5d": {"electrons_per_atom": 9.6, "centre_eV": -5.26, "lower_mark_eV": -6.4, "upper_mark_eV": -3.3}}, "states_at_the_fermi_level_per_eV_per_atom": 0.82, "mean_states_per_eV_per_atom_in_ranges_from_the_fermi_level": {"−1.5 to 0 eV": 1.05, "−0.3 to 0 eV": 0.89, "0 to 0.3 eV": 0.79, "0 to 1.5 eV": 0.72}, "shares_at_the_fermi_level_percent": {"Nb 4d": 61, "Fe 3d": 21, "Au 5d": 4, "the rest": 14}, "states_at_the_fermi_level_per_eV_per_atom_of_its_element": {"Nb 4d": 1.0, "Fe 3d": 0.68, "Au 5d": 0.14}}, "structure": {"cell": {"a": 2.91, "c": 7.6}, "sites": [["Nb", "2g", 0, 0, 0.218], ["Fe", "1c", 0.5, 0.5, 0], ["Au", "1d", 0.5, 0.5, 0.5]], "relaxed_in": "r²SCAN", "starting_structure": "a calculated one from the Alexandria database"}, "ground_state": {"method": "r²SCAN", "program": "our DFT code", "energy_above_hull_meV_per_atom": 112, "magnetic_order": "antiferromagnetic"}, "notes_on_the_results": {"notes": ["Within 1.5 eV of the Fermi level the density of states, per eV and atom and averaged over about 0.1 eV, is highest (1.21) at −0.70 eV. Within 1.5 eV of the Fermi level it is lowest (0.49) at +1.15 eV.", "The remaining notes are on the crystal's structure and ground state.", "In its magnetic order, a distortion strains the crystal by up to 1.1%, which is averaged out in the structure that is given."]}, "run_times": {"this_property": ["Our DFT code, r²SCAN single point with density of states (8 atoms, 360 k-points, 2,376-point k-mesh for the density of states, spin-polarised): 44 s on 16 vCPUs (AMD EPYC)."]}}